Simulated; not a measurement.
{"film": "amorphous InGaZnO₄ (cooled at 3 K/ps)", "defect": "an oxygen vacancy", "method": "Plane-wave PAW DFT in VASP 6.6.1, with the potentials In_d, Ga_d_GW, Zn, O and H, at 450 eV, in a periodic amorphous cell of about 72 metal atoms, made self-consistent at the one k-point (¼, ¼, ¼). Each run begins with a rough one in PBEsol, which in a charged cell gives a BRMIX warning, as it starts from neutral atoms. Every run is a single point at a structure that r²SCAN relaxed in our DFT code, in a cell that a learned potential had quenched. A defect's structure is a minimum from a search about one site. It needn't be the lowest there, nor its charge the stable one. The cell has one defect for about 100 O, and a uniform background cancels any charge. Its O are matched to the perfect film's by the least movement, which also names any vacant site, and a distance from the defect is from the nearest of that site and its H. r²SCAN and LAK are meta-GGAs, and HSE06 is a screened hybrid. A quadrupole coupling, as NMR sees it, is C_Q = eQV_zz/h, where V_zz is the largest principal value in size of the electric field gradient at the nucleus, with the atoms at rest and no spin. η is that tensor's asymmetry, from 0 to 1, and near 1 the sign of C_Q means little. Q is 2.85783 for ²H, −25.58 for ¹⁷O, 772 for ¹¹⁵In, 107 for ⁷¹Ga and 122 for ⁶⁷Zn, in mb (Pyykkö, Mol. Phys. 116, 1328, 2018), the last good to 8%. The cores are frozen, so their polarisation is left out. The atoms described are any H, any hydroxyl's O, the nearest metal to any H on metal and, where electrons are trapped, the nearby metal or pair of metals whose spheres gain most s electrons in r²SCAN. Beside an H, those must also match the metals that hold the electrons in our DFT code. If that leaves no O or no metal, the most changed one is added, which is that within 4 Å whose 1s level the defect moves most, up or down. In, Ga and Zn count as bonded to O within 2.65, 2.35 and 2.5 Å, and to H within 2.45, 2.2 and 2.25, and H to O within 1.3.", "film's_making": "The film is modelled by 8 cubic, periodic and stoichiometric cells of 168 atoms, with no surface and no hydrogen of their own. A learned potential cooled each from a melt, at 3 K/ps from 1,900 to 700 K, at no pressure. r²SCAN relaxed the cells to zero pressure, though a cube keeps a shear stress of about 1 GPa, and aged them: it put a vacancy (neutral, and +2) or a proton at each O, or a hydride beside each metal atom, relaxed, undid that and relaxed again, and kept any form that was over 0.04 eV lower with no O–O or metal–metal bond. A wider search can still find lower ones. A sputtered or ALD film isn't made so, and its structure may differ.", "known_errors": "Against PySCF's r²SCAN with all electrons in 11 small molecules, the gradients at In, Ga and Zn were on average 10 to 12% too small with the usual potentials, and 2 to 4% with semicore ones, which free the next s and p shells. With either they were about 4% too small at O, and 3% too large at H. In four cells of amorphous InGaZnO₄, semicore potentials raised In's by 10%, Ga's by 9% and Zn's by 4%. No value here is corrected for that. In five defects' cells with the usual potentials, a cutoff of 600 eV or four k-points moved an element's in r²SCAN by under 1% on average. No larger cell was tried, and no second code has repeated a film.", "lab_check": "Against seven measured couplings of Zn, Ga and O in crystalline oxides and hydroxides, r²SCAN's median miss was 20%, which misses our bar of 15%, LAK's 20% and HSE06's 18%. r²SCAN's were 20 to 26% too small at three Ga, 43% at the one Zn, and up to 17% too large at three O. With semicore potentials, which we tried afterwards, its median miss was 18%. We found none at In or H, or in a film.", "series": "Quadrupole couplings: oxygen vacancies in amorphous InGaZnO₄ (cooled at 3 K/ps)", "cell": {"name": "cell 2, site 106", "atoms_with_no_defect": "In24 Ga24 Zn24 O96", "side_Å": 12.95, "film's_density_g/cm³": 5.88}, "charge": "+2", "metals_about_the_vacant_site_in_the_perfect_film": "Ga2Zn", "atoms_within_4_Å_of_the_defect_or_described_below,_by_their_numbers_in_this_cell,_xyz_in_Å": "the vacant site: 0.00 0.00 0.00; O 164: 0.08 -0.22 1.70; Ga 39: 0.14 1.50 1.08; Zn 68: -1.01 -1.41 0.70; O 143: -0.83 -1.13 -1.27; Ga 29: -0.86 0.59 -1.70; O 81: 0.23 1.92 -0.69; O 138: -2.33 1.39 -0.97; O 100: -1.44 2.11 1.85; Zn 65: 0.12 -2.82 -1.54; O 117: 1.78 1.92 1.91; Zn 69: 1.62 -0.10 2.88; O 119: -0.79 -3.34 0.34; O 154: -2.78 -1.27 1.65; O 126: 1.96 -2.25 -1.92; O 129: -0.75 1.67 -3.19; Zn 63: 1.34 3.13 -1.63; O 88: 2.31 0.50 -3.08; In 22: -2.68 0.61 2.80; O 152: 1.64 -2.92 2.14", "about_this_form": ["A wider search in r²SCAN has since found a lower form at this site and charge.", "The perfect film here is a lower form of the cell, to which the search for this defect led."], "nuclei": [{"nucleus": "¹⁷O of atom 81", "is": "the most changed O within 4 Å", "neighbours_(and_how_many_O_each_metal_has)": "Ga at 1.83 Å (4 O), Zn at 1.89 Å (4 O), Ga at 2.00 Å (4 O), In at 2.65 Å (6 O)", "from_the_defect_Å": 2.06, "in_the_perfect_film": "Ga at 1.82 Å (4 O), Zn at 1.93 Å (5 O), In at 2.26 Å (6 O)", "moved_from_there_Å": 1.37, "in_the_perfect_film_in_r²SCAN": {"C_Q_MHz": -2.88, "η": 0.41}, "C_Q_MHz": {"r²SCAN": 4.71, "LAK": 4.42, "HSE06": 4.83}, "η": {"r²SCAN": 0.63, "LAK": 0.63, "HSE06": 0.65}}, {"nucleus": "⁶⁷Zn of atom 63", "is": "the most changed metal within 4 Å", "neighbours": "O at 1.89, 1.94, 2.11 and 2.13 Å; nearest metal Ga at 2.73 Å", "from_the_defect_Å": 3.78, "in_the_perfect_film": "O at 1.93, 1.99, 2.10, 2.16 and 2.31 Å; nearest metal Ga at 2.78 Å", "moved_from_there_Å": 0.09, "in_the_perfect_film_in_r²SCAN": {"C_Q_MHz": -28.7, "η": 0.92}, "C_Q_MHz": {"r²SCAN": -26.8, "LAK": -27.2, "HSE06": -27.9}, "η": {"r²SCAN": 0.78, "LAK": 0.8, "HSE06": 0.76}}], "other_atoms_within_4_Å": {"columns": "the atom (and its neighbours), its distance from the defect in Å, C_Q in MHz in the perfect film in r²SCAN, the same here in r²SCAN, LAK and HSE06, and η here in r²SCAN", "rows": ["O 164 (GaZn2, was In2Zn2) 1.72 2.04 4.96 4.57 5.14 0.17", "Ga 39 (4 O) 1.85 -12.8 14.9 14.9 15.2 0.92", "Zn 68 (4 O) 1.87 25.1 19.5 19.8 20.0 0.81", "O 143 (GaZn2) 1.89 4.76 4.87 4.47 5.03 0.91", "Ga 29 (4 O) 2.00 -20.0 -29.4 -29.6 -31.1 0.97", "O 138 (InGaZn) 2.88 4.67 5.16 4.78 5.38 0.15", "O 100 (InGa2) 3.15 5.91 5.86 5.55 6.05 0.40", "Zn 65 (5 O) 3.21 16.0 19.0 19.3 19.2 0.17", "O 117 (GaZn3) 3.24 -1.78 -3.59 -3.47 -3.70 0.63", "Zn 69 (4 O) 3.31 14.3 30.7 31.3 31.3 0.58", "O 119 (InGaZn2) 3.44 -2.89 2.69 2.48 2.86 0.89", "O 154 (In2Zn2) 3.47 -3.04 -2.39 -2.31 -2.40 0.31", "O 126 (InGaZn) 3.55 4.78 4.87 4.50 5.04 0.56", "O 129 (In2Ga, was In2GaZn) 3.67 2.85 4.29 4.04 4.46 0.36", "O 88 (In2Ga) 3.88 5.59 5.38 4.94 5.63 0.66", "In 22 (6 O, was 5 O) 3.92 139 178 175 188 0.60", "O 152 (In2Ga) 3.98 4.72 4.64 4.37 4.79 0.77"]}, "run_times": ["r²SCAN ground state, with core levels and field gradients, in VASP, 2 runs (167 to 168 atoms): 559 to 1,188 s each on 16 vCPUs (AMD EPYC, Intel Xeon).", "LAK ground state, with core levels and field gradients, in VASP (167 atoms): 636 s on 16 vCPUs (AMD EPYC).", "HSE06 ground state, with core levels and field gradients, in VASP (167 atoms): 3,423 s on 16 vCPUs (AMD EPYC)."]}